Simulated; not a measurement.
{"formula": "NdMoO4Br", "space_group": "P-1", "property": "point defect", "of": {"defect": "Br on O's site", "site": ["O", "2i", 0.19, 0.4295, 0.7025]}, "method": {"name": "HSE06 supercell at one k-point, with the atoms held where r²SCAN left them after a search in PBEsol, and corrected for its size", "program": "VASP 6.6.1, with our DFT code for the band gap and the permittivities, and pydefect 0.10.1 for the correction"}, "notes": ["Only the nearest neighbours are listed, so longer bonds may be left out.", "In such a compound of Mo, HSE06's gap may be too wide as well as too narrow, and the levels' depths err with it.", "The remaining notes are on the crystal's structure and ground state.", "Nd is calculated as trivalent, with its 4f electrons held in the core, so their moment and levels are left out. Its PAW file is pslibrary's, regenerated with an added f projector that was set by agreement with VASP.", "The gap in r²SCAN is usually too narrow, but the 4f levels that are left out, above all Pr's and Tb's, can really lie inside a wide gap, and make the real one narrower still."], "caution": "Some of these results are doubtful; see the notes after them.", "structure": {"cell": {"a": 6.975, "b": 7.435, "c": 11.295, "alpha": 106.49, "beta": 106.85, "gamma": 92.25}, "sites": [["Nd", "2i", 0.1032, 0.3577, 0.2319], ["Nd", "2i", 0.1428, 0.1256, 0.731], ["Mo", "2i", 0.2343, 0.8191, 0.1341], ["Mo", "2i", 0.2745, 0.5895, 0.6314], ["O", "2i", 0.109, 0.021, 0.1794], ["O", "2i", 0.1246, 0.6628, 0.1994], ["O", "2i", 0.1635, 0.7932, 0.6972], ["O", "2i", 0.1761, 0.7326, 0.9652], ["O", "2i", 0.1815, 0.509, 0.4612], ["O", "2i", 0.19, 0.4295, 0.7025], ["O", "2i", 0.4629, 0.3683, 0.3218], ["O", "2i", 0.4957, 0.8685, 0.2066], ["Br", "2i", 0.2449, 0.0338, 0.4827], ["Br", "2i", 0.3056, 0.288, 0.0196]], "relaxed_in": "r²SCAN", "starting_structure": "a calculated one from the Materials Project"}, "values": {"host_band_gap_eV": 3.06, "stable_charges": [1, 0], "transition_levels": [{"charges": "+1/0", "above_valence_band_eV": 1.48, "below_conduction_band_eV": 1.58}]}, "ground_state": {"method": "r²SCAN", "program": "our DFT code", "energy_above_hull_meV_per_atom": 0, "magnetic_order_without_4f_moments": "none"}, "notes_on_the_results": {"notes": ["Charges from +1 to −1 were calculated, in a supercell of 56 atoms whose images lie 10.0 Å apart. There, at one mean-value k-point, away from Γ, VASP relaxed twelve defect structures with PBEsol, and then, with r²SCAN, the best at each charge that the defect held. A relaxation stops, often at its first step in the second functional, once it is predicted to gain under 4 meV more in the first or 8 meV in the second, and that gain is counted. One that runs out of steps may have up to 50 meV left. The size correction (after Kumagai and Oba) uses a static permittivity of 8.5 to 10.4 by axis. Of three sites it is on the one that is lowest at a charge of +1, by 0.23 and 0.42 eV in PBEsol. Its other charges were started only there, and on another site its levels may differ. Of the eight sites that O has, only three were calculated.", "VASP then ran HSE06 on three of the defect's structures and on the perfect cell, with the atoms held. Those are the states that were stable in r²SCAN or might become so, and the hybrid hasn't tested any other charge. The valence-band top is the perfect cell's highest level, moved by r²SCAN's step from its k-point to the true top, and the gap of 3.1 eV is HSE06's by our DFT code. The 4f electrons of Nd are held in the core, so any band edge, level or trapping that they would bring is left out.", "As the Fermi level rises through the gap, the defect's charge goes from +1 to 0. (+1/0) lies 1.48 eV above the valence-band top and 1.58 eV below the conduction-band bottom. No negative state was found to be stable in the gap (though the crossing (0/−1) lies only 0.27 eV inside the conduction band).", "Counting from the valence-band top, the study from r²SCAN's energies, in the same gap, has (+1/0) at 1.65 eV.", "At a charge of +1, it has 1 Mo at 2.62 Å, 2 Nd at 2.90 to 3.22 Å and 3 O at 2.90 to 3.16 Å, where O had 1 Mo at 1.78 Å, 2 Nd at 2.39 to 2.78 Å and 3 O at 2.73 to 2.93 Å, and lies 0.7 Å off the site, and one Mo atom has moved 1.1 Å away from the defect's site. At a charge of 0, with one unpaired electron and 84% of the atoms' spin on one Mo, it has 1 Mo at 2.59 Å, 2 Nd at 2.86 to 3.22 Å and 2 O at 2.98 to 3.06 Å, where O had 1 Mo at 1.78 Å, 2 Nd at 2.39 to 2.78 Å and 2 O at 2.73 to 2.92 Å, and lies 0.7 Å off the site, and one Mo atom has moved 1.0 Å away from the defect's site.", "At a charge of −1, HSE06 leaves a force of 1.3 eV/Å, net of any in the perfect cell, on an atom of a localised state that misses being stable by 0.27 eV, so that state might gain up to some tenths of an eV by relaxing.", "Another form of this crystal is 2 meV per atom lower, so this one may be unstable to a distortion that this supercell can't hold."], "on_the_method": {"known_error": "This sort of defect wasn't checked systematically, but donors' levels deeper than 0.1 eV were 0.3 eV from measured ones on average, and anion vacancies' 0.5 eV."}}, "run_times": {"this_property": ["Our DFT code, r²SCAN single point (28 atoms, 24 k-points): 8 s on 16 vCPUs (AMD EPYC).", "Our DFT code, HSE06 single point with band energies (28 atoms, 24 k-points, bands at 3 k-points): 5.3 min on 32 vCPUs (Intel Xeon).", "Our DFT code, r²SCAN single point with band energies (28 atoms, 48 k-points, bands at 4 k-points): 14 s on 16 vCPUs (AMD EPYC).", "Our DFT code, r²SCAN DFPT Γ-point phonons, permittivity and Born charges with their ground state (28 atoms, 36 k-points, 144-point k-mesh for the field's response in a reduced basis): 98 min on 16 vCPUs (AMD EPYC).", "pydefect, finite-size charge corrections, 13 runs: 2 to 3 s each on 4 vCPUs, summing to 28 s.", "Its runs, timed or not, include those on the perfect crystal, and the semilocal search for the defect's structures."]}}